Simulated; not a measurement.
{"formula": "MnGeOTe", "space_group": "P2_1/m", "property": "magnetic ordering temperature, exchange couplings and magnons", "method": {"name": "r²SCAN linear response, with a classical Monte Carlo", "program": "The DFT code and UppASD 6.0.2"}, "notes": ["The spins are turned slightly, with all the electrons free to relax, and the energy is mapped on E = −Σ J e·e over pairs of unit vectors, so a positive J favours parallel spins.", "The magnons are from linear spin-wave theory without anisotropy.", "The Curie–Weiss temperature is much rougher than an ordering temperature, and can have the wrong sign where couplings compete.", "A coupling's neighbours are the number of such pairs that an atom of its first site has, on average.", "With the same couplings, quantum spins S would have mean-field and Curie–Weiss temperatures (S + 1)/S times as large as these classical ones.", "The values leave out spin–orbit coupling.", "The remaining notes are on the crystal's structure and ground state.", "r²SCAN can choose the wrong magnetic order, or give one to a crystal that really has none."], "caution": "Some of these results are doubtful; see the notes after them.", "structure": {"cell": {"a": 4.084, "b": 3.831, "c": 9.794, "beta": 90.52}, "sites": [["Mn", "2e", 0.2202, 0.25, 0.1213], ["Ge", "2e", 0.1775, 0.25, 0.4048], ["O", "2e", 0.7887, 0.25, 0.5057], ["Te", "2e", 0.2698, 0.25, 0.8368]], "relaxed_in": "r²SCAN", "starting_structure": "a calculated one from the Open Quantum Materials Database"}, "values": {"neel_temperature_K": 242, "mean_field_temperature_K": 383, "curie_weiss_temperature_K": -539, "model_keeps_the_order": true, "magnon_bandwidth_meV": 45, "fastest_magnon_speed_km_per_s": 22, "slowest_magnon_speed_km_per_s": 6.1, "mean_spins_with_what_they_induce_μB": {"Mn": 4.73}, "chief_couplings": [{"pair": "Mn–Mn", "distance_Å": 3.53, "neighbours": 2, "spins": "opposed", "J_meV": -26.4}, {"pair": "Mn–Mn", "distance_Å": 3.83, "neighbours": 2, "spins": "parallel", "J_meV": -8.6}, {"pair": "Mn–Mn", "distance_Å": 3.83, "neighbours": 2, "spins": "parallel", "J_meV": 1.5}, {"pair": "Mn–Mn", "distance_Å": 4.08, "neighbours": 2, "spins": "opposed", "J_meV": -1.6}, {"pair": "Mn–Mn", "distance_Å": 5.6, "neighbours": 4, "spins": "opposed", "J_meV": -14.3}, {"pair": "Mn–Mn", "distance_Å": 7.66, "neighbours": 2, "spins": "parallel", "J_meV": -1.3}, {"pair": "Mn–Mn", "distance_Å": 7.89, "neighbours": 2, "spins": "opposed", "J_meV": -0.28}]}, "ground_state": {"method": "r²SCAN", "program": "dft", "energy_above_hull_meV_per_atom": 256, "magnetic_order": "antiferromagnetic"}, "notes_on_the_results": {"notes": ["In this calculation it is an insulator.", "All of one atom's couplings add up to: Mn +98.9 meV. In such a sum each counts as positive where it favours this order. The model fades them out between 7 and 14 Å, and each sum is of the faded ones, though the chief couplings are given whole. In the model, parallel spins lie 119 meV per spin above this order, with the structure held.", "In the model this order is stable against every small turn, so no spiral, canting or other order lies lower.", "In one direction its order has next to no stiffness, since its layers or chains are hardly coupled or since couplings cancel, and a lone layer or chain of such spins never quite orders. So the Monte Carlo's figure is only an estimate: the temperature at which the order spreads across the finite sample that was simulated, or across one of its layers. Whether and where the real crystal orders would depend on its anisotropy and on quantum fluctuations, which are left out.", "The response is on a k-mesh of 108 points, with a smearing of 0.05 eV.", "For Cr, Mn, Fe and Ni, r²SCAN's couplings are usually too strong (judging by Alaei et al., arXiv:2504.15764). Classical spins order too low, which partly hides that in the temperature.", "The remaining notes are on the crystal's structure and ground state.", "The crystal's relaxation began in space group P4/nmm with 8 atoms in the primitive cell, and didn't keep that symmetry.", "Another structure of this formula, one from OQMD in space group Pbca, lies 110 meV per atom below the crystal.", "Without a U, the gap in r²SCAN of a compound with moments on an open d shell can be several times too narrow."]}, "run_times": {"this_property": ["r²SCAN single point (16 atoms, 60 k-points, spin-polarised, light settings): 8 s on 16 vCPUs (AMD EPYC).", "r²SCAN single point with exchange couplings (16 atoms, 108 k-points, spin-polarised): 2.2 min on 16 vCPUs (Intel Xeon).", "UppASD, classical Heisenberg Monte Carlo temperature scan with the model's ground state and spin waves (4 spins and 316 couplings per cell, supercells of some thousands of spins): 3.0 min on 2 vCPUs (AMD EPYC).", "Together these used 44 vCPU-minutes."]}}